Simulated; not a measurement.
{"formula": "Cu2AuZn2", "space_group": "P4/mbm", "property": "relaxed structure and formation energy", "method": {"name": "r²SCAN", "program": "dft", "known_error": "On alloys and other crystals with few anions or none in our tests, it missed measured formation enthalpies by 0.05 eV per atom and volumes by 1.5% on average. Its competing phases and elements may have used any of our builds. Put on one zero, their energies agreed within 0.13 meV per atom in nine of ten, but about one magnetic run in fifty ended in another state."}, "notes": ["A learned potential took the relaxation's first steps, and DFT finished it. No distortion of lower symmetry was looked for, except any that an order of spins or orbitals brings, so the crystal may be unstable against one.", "The values with spin–orbit coupling rest on a further run, with no atom moved. All the others leave it out.", "The hull is built from a list of measured and predicted phases of these elements, in the same method. Most of those were relaxed by a learned potential and then loosely by DFT, which in a few left the potential's cell as it was.", "In our tests the cohesive energies of 22 transition metals missed by 0.4 eV per atom on average, and a compound carries its elements' errors in proportion.", "The states at the Fermi level are averaged over about 0.1 eV.", "The formation energy is relative to fcc Cu, fcc Au and hcp Zn."], "values": {"formation_energy_eV_per_atom": -0.079, "energy_above_hull_meV_per_atom": 67, "cohesive_energy_eV_per_atom": 2.91, "band_gap_eV": 0.0, "states_at_fermi_level_per_eV_per_atom": 0.25, "unenhanced_sommerfeld_coefficient_mJ_per_K2_per_mol_of_atoms": 0.6, "density_g_per_cm3": 11.08, "volume_Å3_per_atom": 13.63, "magnetic_order": "none", "formation_energy_with_spin_orbit_eV_per_atom": -0.082, "band_gap_with_spin_orbit_eV": 0.0, "states_at_fermi_level_with_spin_orbit_per_eV_per_atom": 0.25, "dimensions_of_bonding": 3, "is_polar": false, "nearest_neighbours_Å": {"Cu–Zn": 2.45, "Cu–Au": 2.75}, "neighbours": {"Cu": "6 Zn (2 at 2.45 and 4 at 2.51 Å), 3 Cu (1 at 2.49 and 2 at 2.80 Å) and 2 Au at 2.75 Å", "Au": "4 Cu at 2.75 Å, 2 Au at 2.80 Å and 8 Zn at 2.95 Å", "Zn": "6 Cu (2 at 2.45 and 4 at 2.51 Å), 2 Zn at 2.80 Å and 4 Au at 2.95 Å"}, "lowest_mixture_of_other_formulas": [{"formula": "CuAuZn2", "space_group": "I-4m2", "share_of_atoms": 0.4, "formation_energy_eV_per_atom": -0.172, "structure_is_from": "Alexandria"}, {"formula": "Cu3Zn", "space_group": "I4/mmm", "share_of_atoms": 0.4, "formation_energy_eV_per_atom": -0.076, "structure_is_by_analogy": true}, {"formula": "AuZn", "space_group": "P2_13", "share_of_atoms": 0.2, "formation_energy_eV_per_atom": -0.232, "structure_is_by_analogy": true}], "energy_above_that_mixture_meV_per_atom": 67}, "structure": {"cell": {"a": 6.98, "c": 2.799}, "sites": [["Cu", "4g", 0.126, 0.626, 0], ["Au", "2a", 0, 0, 0], ["Zn", "4h", 0.3303, 0.8303, 0.5]], "relaxed_in": "r²SCAN", "before_relaxation": {"source": "a calculated one from the Alexandria database", "space_group": "P4/mbm", "cell": {"a": 7.051, "c": 2.87}, "sites": [["Cu", "4g", 0.126, 0.626, 0], ["Au", "2a", 0, 0, 0], ["Zn", "4h", 0.3303, 0.8303, 0.5]]}}, "notes_on_the_results": {"notes": ["Another structure of this formula, one from Alexandria in space group C2/m, lies 57 meV per atom below the crystal. That structure has a formation energy of −0.136 eV per atom and 13.6 Å³ per atom, and is listed with 5 atoms in its primitive cell. On its own mesh of k-points, that structure's gap is zero in r²SCAN.", "The CuAuZn₂ in the mixture lies 15 meV per atom below a measured form, which is in space group Fm-3m (COD 1510118).", "The AuZn in the mixture lies 10 meV per atom below a measured form, which is in space group Pm-3m (COD 1510322).", "No lower state came from starting with parallel spins."]}, "run_times": {"relaxation_and_ground_state": ["The learned potential PET-MAD, first guess at the structure, which DFT may not use (10 atoms): 15 s on 4 vCPUs (AMD EPYC).", "r²SCAN single point, 5 runs (10 atoms): from 9 s (224 k-points, light settings) to 25 s (224 k-points, spin-polarised, light settings) on 4 vCPUs (Intel Xeon), summing to 84 s.", "r²SCAN relaxation (10 atoms, 288 k-points, 5 steps): 25 s on 4 vCPUs (Intel Xeon).", "r²SCAN single point with band energies (10 atoms, 350 k-points, bands at 178 k-points): 9 s on 16 vCPUs (Intel Xeon).", "r²SCAN single point with density of states (10 atoms, 162 k-points, 1,296-point k-mesh for the density of states): 28 s on 4 vCPUs (Intel Xeon).", "r²SCAN+SOC single point with density of states (10 atoms, 162 k-points, 1,296-point k-mesh for the density of states): 35 s on 16 vCPUs (Intel Xeon).", "Together these used 22 vCPU-minutes."]}}